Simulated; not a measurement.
{"formula": "LaZn2Ga2", "space_group": "I4/mmm", "property": "optical response and colour of a metal", "method": {"name": "r²SCAN", "program": "dft", "known_error": "In our tests on 21 metals, its reflectance near 633 nm missed the measured one by 4 percentage points in the median, but by 19 to 28 in copper, TiN and AuAl₂, and in an earlier test by 38 in VN."}, "notes": ["The spectrum is that of independent particles, without local fields or spin–orbit coupling. The free electrons' damping isn't calculated, but taken as 0.1 eV. The transitions between bands are smeared by 0.1 eV, and their lifetimes, which would smooth peaks and dips, are left out.", "A reflectance is a flat surface's at normal incidence, and the colour is that of its mirror reflection in daylight. They and ε are means over polarisations. The film is free-standing and has that mean ε, and the sunlight is AM1.5G. The sphere is far smaller than the wavelength, and a value for a range is a mean over photon energy. The dip is the lowest clear local minimum from 390 to 750 nm, and its place is only rough.", "r²SCAN misplaces the f levels of La, so the transitions from or to them are unreliable.", "The lowest plasmon is taken as the first energy at which ε₁ rises through zero with an ε₂ under 2, or under 5 if that zero is sharp. The strongest peak of energy loss can lie far higher. Over 8 eV ε₁ often grazes zero, so the plasmon can be many eV wide, and another zero could have counted. Its energy hasn't been tested against measurement."], "values": {"unscreened_plasma_energy_of_free_electrons_eV": 5.11, "least_unscreened_plasma_energy_over_polarisations_eV": 5.04, "polarisation_of_plasmon_and_onset": "none, as they are those of the mean ε", "lowest_plasmon_eV": 13.42, "interband_onset_eV": null, "reflectance_percent": {"450 nm": 54, "550 nm": 56, "633 nm": 54, "650 nm": 54}, "permittivity_at_633_nm": {"ε1": 3.7, "ε2": 23}, "dip_in_reflectance": {"wavelength_nm": 480, "reflectance_percent": 53}, "interband_ε2": {"0.5 eV": 15, "0.75 eV": 22, "1 eV": 30, "1.25 eV": 28, "1.5 eV": 23, "2 eV": 23, "3 eV": 20, "5 eV": 9.0}, "colour_CIELAB": {"L*": 79, "a*": -1, "b*": 1, "C*": 1}, "sunlight_absorbed_by_an_opaque_piece_percent": 42, "daylight_through_a_10_nm_film_percent": 20, "width_of_hyperbolic_range_eV": 0.0, "absorption_of_a_small_sphere_in_water_um2_per_um3": {"400 to 700 nm": 12, "700 to 1350 nm": 5.4}, "mean_interband_ε2_from_800_to_2500_nm": 24}, "structure": {"cell": {"a": 4.284, "c": 10.613}, "sites": [["La", "2a", 0, 0, 0], ["Zn", "4d", 0, 0.5, 0.25], ["Ga", "4e", 0, 0, 0.3818]], "relaxed_in": "r²SCAN", "starting_structure": "a calculated one from the Alexandria database"}, "ground_state": {"method": "r²SCAN", "program": "dft", "energy_above_hull_meV_per_atom": 0, "magnetic_order": "none"}, "notes_on_the_results": {"notes": ["The free electrons' plasma energy is 5.11 eV (5.1 across c and 5.0 along c). The mean ε₁ first rises through zero at 1.56 eV, but with an ε₂ of 22 that is too damped to count as a plasmon. The lowest zero that is sharp, or has little loss, is the plasmon at 13.42 eV.", "Up to 8 eV, the mean ε₂ of the transitions between bands has a local peak of 30 at 1.1 eV. It is already over 1 at 0.3 eV, the lowest energy that is looked at, so no onset is given. A clear window, in which it stays under 1 just above the plasmon, is looked for only where the plasmon lies under 5 eV.", "At 633 nm, by axis, ε is 6.7 + 24i across c and −2.3 + 21i along c. Depending on the polarisation, it reflects 53% across c and 57% along c, a contrast of 4 points.", "The absorption of a small sphere of it in water has no strong, clear peak between 0.5 and 5 eV, but rises to 55 μm² per μm³ by 5 eV. The sphere's plasmon needs ε₁ near −3.5 and a small ε₂.", "From 1.07 eV to 2.34 eV, ε₁ is negative for one polarisation and positive for another, and that is the widest of several such stretches. But to count as hyperbolic it has to be larger in size than ε₂ in both, and no such range is 0.05 eV wide. Within that stretch it comes nearest at 1.62 eV, where ε is 3.8 + 20i across c and −4.5 + 23i along c."]}, "run_times": {"this_property": ["r²SCAN single point with independent-particle optics (5 atoms, 576 k-points, 72 bands, k·p interpolation between the k-points): 47 s on 4 vCPUs (Intel Xeon)."]}}